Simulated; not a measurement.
{"formula": "Sn2Nb2O7", "space_group": "C2/m", "property": "electronic permittivity and Born charges", "method": {"name": "HSE06 perturbation theory, with the ions held, on the structure from r²SCAN", "program": "dft", "known_error": "In our tests of HSE06 on 19 crystals without moments, the electronic permittivity was typically 2% from the measured one, and at worst 35% too low."}, "notes": ["Those differ slightly, which adds to the error of any difference between the runs, and can by itself fail a check.", "The indices and the reflectance, at normal incidence, hold well below the gap and above the vibrations, and the polarisability is by Clausius and Mossotti's relation. A single permittivity is a mean over directions, and the single index and the reflectance follow from the mean electronic permittivity. The principal indices are listed lowest first, and the birefringence is their spread.", "Tensors have x along a and y in the plane of a and b, and a Born tensor is that of the atom at its site's listed position, with a row for each direction of the field. An element's sites are numbered in the structure's order.", "The structure's stability wasn't tested in HSE06.", "The values leave out spin–orbit coupling.", "The remaining notes are on the crystal's structure and ground state.", "The gap in r²SCAN is typically 20 to 30% too narrow, by our tests."], "caution": "Some of these results are doubtful; see the notes after them.", "structure": {"cell": {"a": 8.043, "b": 7.209, "c": 5.433, "beta": 93.94}, "sites": [["Sn", "4g", 0, 0.2641, 0], ["Nb", "4i", 0.2417, 0, 0.5007], ["O", "2c", 0, 0, 0.5], ["O", "4i", 0.3871, 0, 0.7972], ["O", "8j", 0.1977, 0.3111, 0.7021]], "relaxed_in": "r²SCAN", "starting_structure": "a calculated one from the Alexandria database"}, "values": {"electronic_permittivity": 5.39, "refractive_index": 2.32, "principal_refractive_indices": [2.256, 2.353, 2.356], "birefringence": 0.1, "reflectance_below_the_gap": 0.158, "electronic_polarisability_Å3_per_formula_unit": 22.3, "electronic_permittivity_tensor": [[5.09, 0, -0.01], [0, 5.53, 0], [-0.01, 0, 5.55]], "born_charges_e": [{"site": "Sn", "mean": 3.62, "tensor": [[3.71, 0, -0.43], [0, 3.08, 0], [-0.3, 0, 4.08]]}, {"site": "Nb", "mean": 6.05, "tensor": [[5.71, 0, 0.4], [0, 6.56, 0], [-0.13, 0, 5.89]]}, {"site": "O1", "mean": -3.02, "tensor": [[-6.2, 0, 0.11], [0, -1.4, 0], [0.65, 0, -1.46]]}, {"site": "O2", "mean": -2.88, "tensor": [[-2.1, 0, -1.72], [0, -2.81, 0], [-1.88, 0, -3.75]]}, {"site": "O3", "mean": -2.64, "tensor": [[-2.11, -0.48, 0.85], [-0.52, -3.06, 1.31], [0.99, 1.04, -2.75]]}]}, "ground_state": {"method": "r²SCAN", "program": "dft", "energy_above_hull_meV_per_atom": 100, "magnetic_order": "none"}, "notes_on_the_results": {"notes": ["The field's k-mesh was a little too coarse. So HSE06's response is corrected by two thirds of the change that r²SCAN shows from that mesh to a converged one, since HSE06's electronic permittivity changed by about that share in our tests. Uncorrected, the mean electronic permittivity is 5.32."]}, "run_times": {"this_property": ["HSE06 single point (11 atoms, 32 k-points): 13 s on 16 vCPUs (AMD EPYC).", "HSE06 DFPT permittivity and Born charges with their ground state (11 atoms, 32 k-points): 11 min on 16 vCPUs (AMD EPYC).", "r²SCAN DFPT permittivity and Born charges with their ground state (11 atoms, 32 k-points): 31 s on 16 vCPUs (AMD EPYC).", "r²SCAN DFPT permittivity and Born charges with their ground state (11 atoms, 96 k-points, further k-points of its own for the field's response): 15 s on 16 vCPUs (AMD EPYC).", "Together these used 3.1 vCPU-hours."]}}